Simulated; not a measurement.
{"title": "Diffusion of Mn through CsCl-type RuSi, by Ru vacancies", "series": ["Guests in CsCl-type RuSi, on the Ru site", "Mn in silicides, on a metal's site"], "method": "Plane-wave PAW DFT in our DFT code, in a neutral periodic cell of the ideal crystal, of fixed size, at 0 K, with no zero-point energy or spin–orbit coupling. The learned potential PET-OMat-S 1.0 proposed starting structures, and gives none of the values. r²SCAN relaxed them with quicker settings: a 2×2×2 k-mesh, a smearing of 0.2 eV, coarser grids, larger cores for a host's late metals, and plane waves that fade out around 390 eV. r²SCAN's energies are single points at those structures, on a 6×6×6 mesh (interpolated from a coarser one) with that cutoff at 510 eV and a search for lower electronic and magnetic states, and are extrapolated from a smearing of 0.1 eV to none. PBEsol, RPBE and optB86b-vdW gave single points on the coarse mesh, with spin only where r²SCAN has moments and with those structures stretched to each one's own lattice, and take r²SCAN's correction for the mesh.", "search": "The potential found 5 forms and tried 34 paths between them. r²SCAN then made 7 relaxations, screened the saddles that could matter by single points, and made 5 climbing-image elastic bands, from bent starts. No saddle's vibrations were calculated. The search allows one vacancy, within 5.3 Å of the guest, and at most one host atom on a wrong site, so it leaves out clusters of vacancies. This is diffusion through the perfect lattice, while in a real film grain boundaries are often much faster.", "definitions": "The migration barrier is the highest saddle of the lowest path found on which the guest can travel without end, over the defect's lowest form. The pair has to travel as a whole, so the vacancy must also get round the guest, or leave it and come back. A binding energy is positive where the two attract. The activation energies are the highest saddle over the lone guest on its site, with and without the cost of making the vacancy, and hold at low temperature while few guests are paired. But where a vacancy costs less than the binding energy, most guests on these sites are paired in equilibrium, so the one with equilibrium vacancies counts from the pair, and equals the migration barrier. Clusters aren't allowed for. A guest that prefers another sort of site has to pay that difference too. A removed host atom goes to a reservoir at either of two limits. Each is where the host meets that pure element (hexagonal close-packed Ru; diamond-cubic Si) or, if that comes first, where the other element's vacancies cost nothing. Each method has its own limits, which are named as in r²SCAN. These are outer bounds, which ignore antisites, the host's other compounds and any that the guest would form. A relaxation volume is by how much the defect would swell a free crystal, and directions are on the conventional cell's three axes.", "known_errors": "Against measurements, the main method's activation energies with equilibrium vacancies, taken at a pure element's chemical potential or midway between the two and not at these records' narrower limits, were 51% off on average (2.25 eV, and at worst 101% too high, for Mo in MoSi₂) for 10 cases in TiC, ZrC, NbC, NiAl, MoSi₂, TiSi₂, CoSi₂ and TiN, and 9 were too high. That misses our mark for the values. The other functionals erred alike. The cell's size and the search's limits explain a part. The rest, which wasn't tested, is probably that real samples are off stoichiometry, and diffuse by clusters of defects or along boundaries. So diffusion in a real film may be many decades faster. The barrier wasn't checked apart from the other terms. In tests, a final mesh 1.6 times as dense moved 9 barriers by 0.01 eV on average (0.4% of their size, and 0.03 eV at most), and 21 vacancies' formation energies by 0.03 eV on average (1.4% of their size, and 0.13 eV at most). Cells of twice the size moved 14 barriers by 0.09 eV on average (3.0% of their size, and 0.39 eV at most), and 12 vacancies' formation energies by 0.07 eV on average (2.3% of their size, and 0.29 eV at most). VASP in our DFT code's place moved 7 barriers by 0.01 eV on average (0.3% of their size, and 0.02 eV at most), and 4 vacancies' formation energies by 0.01 eV on average (0.3% of their size, and 0.02 eV at most). The search can miss a lower path or form. Of 53 routes that a test searched again, twice as hard and with other potentials, 4 ended with a saddle or a resting form over 0.1 eV lower, and 2 with one that much higher, by up to 23% of the barrier. Binding energies are less sure in proportion. The denser mesh moved 7 of them by 0.03 eV on average (9% of their size, and 0.06 eV at most), and the larger cells moved 10 by 0.04 eV (10%, and 0.14 eV at most).", "doubts": ["Some of these results are doubtful; see the notes after them."], "host": {"name": "CsCl-type RuSi", "structure": "CsCl type", "space_group": "Pm-3m (221)", "r²SCAN lattice constants, Å": [2.914, 2.914, 2.914], "r²SCAN bulk modulus, GPa": 279, "supercell": "108 sites, at least 12.36 Å from their images", "formation energy, eV per atom": {"r²SCAN": -0.65, "PBEsol": -0.71, "RPBE": -0.6, "optB86b-vdW": -0.59}, "r²SCAN mean Bader charges, e": {"Ru": -0.78, "Si": 0.78}, "r²SCAN chemical potentials, in eV from the pure elements'": {"Si-rich": {"Ru": -1.3, "Si": 0.0}}}, "values": {"migration barrier, eV": {"r²SCAN": 3.86, "PBEsol": 4.32, "RPBE": 3.71, "optB86b-vdW": 4.1}, "vacancy's formation energy, eV": {"against pure Ru": {"r²SCAN": 1.98, "PBEsol": 2.03, "RPBE": 1.86, "optB86b-vdW": 1.89}, "Ru-rich (where Si vacancies cost nothing)": {"PBEsol": 1.52, "RPBE": 1.13, "optB86b-vdW": 1.31}, "Si-rich": {"r²SCAN": 0.68, "PBEsol": 0.6, "RPBE": 0.66, "optB86b-vdW": 0.71}}, "activation energy with equilibrium vacancies, eV": {"Ru-rich (where Si vacancies cost nothing)": {"r²SCAN": 4.91, "PBEsol": 5.88, "RPBE": 4.89, "optB86b-vdW": 5.45}, "Si-rich": {"r²SCAN": 4.64, "PBEsol": 4.96, "RPBE": 4.42, "optB86b-vdW": 4.85}}, "binding energy of the lowest pair, eV": {"r²SCAN": -0.1, "PBEsol": -0.05, "RPBE": -0.05, "optB86b-vdW": -0.04}, "activation energy at a fixed concentration of vacancies, eV": {"r²SCAN": 3.96, "PBEsol": 4.36, "RPBE": 3.76, "optB86b-vdW": 4.14}, "r²SCAN binding energy of a pair 5.05 Å apart, partly with the quicker settings, eV": -0.19, "the path's highest hop that moves the guest": {"in which": "an atom of Si moves 2.65 Å and the guest moves 2.5 Å", "its top over the lowest pair, eV": {"r²SCAN": 3.59, "PBEsol": 4.32, "RPBE": 3.71, "optB86b-vdW": 4.1}}, "directions": "That barrier is for travel in all three dimensions."}, "rates": {"about": "Each is log₁₀ of a rate in s⁻¹, as ν exp(−E/kT) with that functional's energy. ν is 4.4 THz, the frequency in a sine-shaped well of the limiting hop's r²SCAN height, length and mass. That leaves out the entropy and the number of equivalent hops, which can add two or more decades, and an error of 0.1 eV is 0.75 decades at 400 °C.", "one pair's passages over the highest saddle": {"100 °C": {"r²SCAN": -39.5, "PBEsol": -45.7, "RPBE": -37.4, "optB86b-vdW": -42.7}, "400 °C": {"r²SCAN": -16.3, "PBEsol": -19.7, "RPBE": -15.1, "optB86b-vdW": -18.0}, "800 °C": {"r²SCAN": -5.5, "PBEsol": -7.6, "RPBE": -4.8, "optB86b-vdW": -6.6}}}, "the lowest form, in r²SCAN": {"form": "The guest is on a site of Ru, 0.01 Å from its centre. Empty site: Ru (2.9 Å from the guest).", "guest's nearest atoms' distances, Å": {"Si": [2.4, 2.4, 2.4, 2.4, 2.45, 2.45, 2.46, 2.46], "Ru": [2.9, 2.91, 2.91, 2.91, 2.91]}, "guest's Bader charge, e": -0.13, "guest's Bader volume, Å³": 10.9, "guest's moment, μB": 0.0, "relaxation volume, Å³": -10.0, "atoms around the guest (x y z from it, Å)": "Si -1.32 1.32 1.51; Si -1.32 -1.32 1.51; Si 1.32 -1.32 1.51; Si 1.32 1.32 1.51; Si -1.42 1.42 -1.40; Si -1.42 -1.43 -1.40; Si 1.43 1.42 -1.40; Si 1.43 -1.43 -1.40; Ru 0.00 0.00 -2.90; Ru -2.91 0.00 0.01; Ru 0.00 -2.91 0.01; Ru 0.00 2.91 0.01; Ru 2.91 0.00 0.01"}, "the highest saddle, in r²SCAN": {"on a hop in which": "an atom of Ru moves 2.89 Å", "that atom's nearest atoms' distances, Å": {"Si": [2.3, 2.3, 2.32, 2.32]}, "guest's nearest atoms' distances, Å": {"Si": [2.27, 2.44, 2.44, 2.45, 2.45, 2.47, 2.47, 2.51], "Ru": [2.89, 2.9, 2.9, 2.93, 2.94, 2.95]}, "guest's Bader charge, e": -0.08, "guest's Bader volume, Å³": 10.7, "guest's moment, μB": 0.0, "relaxation volume, Å³": -1.1, "atoms around the guest (x y z from it, Å)": "Si 1.26 -1.40 1.27; Si -1.40 1.43 -1.40; Si 1.44 1.40 -1.39; Si -1.40 1.40 1.44; Si -1.41 -1.44 -1.40; Si 1.42 -1.44 -1.42; Si -1.42 -1.44 1.42; Si 1.47 1.41 1.48; Ru 0.02 2.89 0.02; Ru 0.02 -0.02 -2.90; Ru -2.90 -0.02 0.02; Ru 2.93 -0.03 0.07; Ru 0.07 -0.03 2.94; Ru 0.01 -2.95 0.01"}, "path": {"about": "Energies here are r²SCAN's with the quicker settings, over form A, which is the lowest with the final ones. These hops can be repeated without end, and each round advances the guest by 2.06 Å along [0 1 -1] on average.", "forms": {"A": {"energy, eV": 0.0, "form": "The guest is on a site of Ru, 0.01 Å from its centre. Empty site: Ru (2.9 Å from the guest)."}, "B": {"energy, eV": 0.04, "form": "The guest is on a site of Ru, 0.01 Å from its centre. Empty site: Ru (4.1 Å from the guest)."}, "C": {"energy, eV": 0.08, "form": "The guest is on a site of Ru, 0.0 Å from its centre. Empty site: Ru (5.0 Å from the guest)."}, "D": {"energy, eV": 2.54, "form": "The guest is on a site of Si, 0.28 Å from its centre. Empty or shared site: Ru (2.5 Å from the guest). An atom of Si (2.5 Å from the guest) stands on a site of Ru."}}, "hops": [{"from": "B", "to": "C", "in which": "an atom of Ru moves 2.89 Å", "top, eV": 3.36}, {"from": "C", "to": "B", "in which": "an atom of Ru moves 2.89 Å", "top, eV": 3.36}, {"from": "B", "to": "D", "in which": "an atom of Si moves 2.65 Å and the guest moves 2.5 Å"}, {"from": "D", "to": "D", "in which": "an atom of Si moves 2.39 Å and an atom of Si moves 2.39 Å", "top, eV": 3.18}, {"from": "D", "to": "B", "in which": "an atom of Si moves 2.65 Å and the guest moves 2.5 Å"}]}, "notes_on_the_results": {"doubts": ["A host atom's hop limits the path, and atoms can take wrong sites well under its top. Cycles with two host atoms on wrong sites weren't tried, so the barrier is an upper bound."]}, "run_times": ["r²SCAN relaxation of the perfect supercell, in our DFT code (108 atoms): 90 s on 16 vCPUs (Intel Xeon).", "r²SCAN single points at the full cutoff, on the fine mesh with a search for lower electronic states, and on the coarse mesh, in our DFT code, 8 runs (107 to 108 atoms): 30 to 51 s each on one H100.", "single points in PBEsol, RPBE, optB86b-vdW, in our DFT code, 4 runs (107 to 108 atoms): 10 to 88 s each on one H100.", "relaxations of a reference crystal or molecule in each functional, in our DFT code, 8 runs (2 to 8 atoms): 6 to 33 s each on 8 vCPUs (AMD EPYC).", "a search for forms and paths with the learned potential PET-OMat-S 1.0, which only proposes structures (107 atoms): 678 s on 8 vCPUs (AMD EPYC).", "a stretch of the search for the lowest path, which is many r²SCAN relaxations and elastic bands, in our DFT code (107 atoms): 267 s on one H100.", "a search for single sites' forms with the learned potential PET-OMat-S 1.0, which only proposes structures, 2 runs (107 to 108 atoms): 47 to 286 s each on 4 vCPUs (AMD EPYC, Intel Xeon).", "r²SCAN relaxations of one site, in our DFT code, 2 runs (107 to 108 atoms): 37 to 70 s each on 8 vCPUs (AMD EPYC)."]}